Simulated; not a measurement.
{"formula": "MnSiO3", "space_group": "I4_1/a", "property": "band gap", "method": {"name": "HSE06, without phonons or spin–orbit coupling", "program": "dft"}, "notes": ["The least direct gap is taken within one spin.", "Excitations within a partly filled d shell can absorb light far below this gap.", "The remaining notes are on the crystal's structure and ground state.", "r²SCAN+U can choose the wrong magnetic order, or give one to a crystal that really has none."], "caution": "The crystal's structure or ground state is in some doubt; see the notes after the results.", "structure": {"origin_choice": 2, "cell": {"a": 11.784, "c": 11.636}, "sites": [["Mn", "8c", 0, 0, 0], ["Mn", "8e", 0, 0.25, 0.3736], ["Mn", "16f", 0.126, 0.0082, 0.2411], ["Si", "4a", 0, 0.25, 0.125], ["Si", "4b", 0, 0.25, 0.625], ["Si", "8d", 0, 0, 0.5], ["Si", "16f", 0.1266, 0.0141, 0.7402], ["O", "16f", 0.03, 0.0627, 0.8268], ["O", "16f", 0.0342, 0.1469, 0.5355], ["O", "16f", 0.0474, 0.4589, 0.3634], ["O", "16f", 0.0655, 0.3333, 0.0341], ["O", "16f", 0.1403, 0.4728, 0.5567], ["O", "16f", 0.1703, 0.0401, 0.0462]], "relaxed_in": "r²SCAN+U (U = 1.7 eV on Mn)", "starting_structure": "a calculated one from the Materials Project"}, "values": {"band_gap_eV": 4.15, "gap_type": "between opposite spins", "valence_top_at": "Γ", "conduction_bottom_at": "Γ", "least_direct_gap_eV": 4.18, "least_direct_gap_at": "Γ", "sizes_of_the_largest_moments_within_atomic_spheres_μB": {"Mn": 4.33}}, "ground_state": {"method": "r²SCAN+U", "program": "dft", "energy_above_hull_meV_per_atom": 63, "band_gap_eV": 3.17, "magnetic_order": "ferrimagnetic"}, "notes_on_the_results": {"notes": ["The valence top is in the spin of the positive moments, and the conduction bottom in the other.", "The remaining notes are on the crystal's structure and ground state.", "The crystal lies 63 meV per atom above another structure of this formula, a measured one (COD 1544673) in space group P-1.", "Its opposed Mn moments are equal, as in an antiferromagnet, and it counts as ferrimagnetic only because no symmetry relates their sites."], "on_the_method": {"known_error": "We have no test on such salts of divalent manganese, and in our tests on ten ionic halides without moments, to which it gave 4 to 6 eV, HSE06 was 1.1 to 2.6 eV narrower than the measured band gap."}}, "run_times": {"this_property": ["HSE06 single point with band energies (80 atoms, 4 k-points, bands at 2 k-points, spin-polarised): 90 s on 32 vCPUs (Intel Xeon)."]}}